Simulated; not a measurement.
{"subject": "Segregation of Ru to the coincidence interface of Ir(111) with bcc Ta(110)", "series": ["Guests at the coincidence interface of Ir(111) with bcc Ta(110), in which the guest changes", "Ru at the interfaces of Ir (fcc), in which the other material or the faces that meet changes"], "method": "Plane-wave PAW r²SCAN, at a cutoff of 570 eV, with no spin–orbit coupling, zero-point energy or entropy. The periodic cell has 112 sites and one guest for every 0.77 nm² of the interface, 8.2 Å from its images. Its size is fixed, and its second interface, whose atoms are held, is 13.4 Å away across the Ir. The learned potential PET-MAD proposed forms at the interface from 27 starts. r²SCAN relaxed 7 of those forms, mostly the likeliest to be lowest. The perfect crystal, in a cell of 108 sites, was searched likewise. The starts had the guest both on sites and in holes, and an atom that it replaces goes to the perfect crystal. A guest beside a vacancy wasn't tried, and a large one may lie lower there. Nor was it tried on the sites of the Ta or inside that, where it may lie lower. Relaxations ran to 0.015 eV/Å, looser than the program's default, on 5 k-points with a Gaussian smearing of 0.25 eV. Each energy is a single point on 33 k-points, at a smearing of 0.15 eV, with a search for lower electronic states, extrapolated to no smearing. In those the program solves a few k-points and interpolates to the rest, which isn't its default, and the search's trials take a coarser mesh. The other cells' meshes are about as dense. The other methods are such single points on r²SCAN's lowest structures, scaled to their own volume of Ir: PBEsol (360 eV, lengths × 0.9959) and RPBE (360 eV, lengths × 1.011). Neighbours are an element's atoms up to 1.25 times as far as its nearest. A segregation energy is a form's energy less that of the guest's lowest form in the perfect crystal, so a negative one means that the interface binds it. Whether the guest would dissolve or precipitate isn't tested.", "known_errors": "In our tests on 6 cases at interfaces, twice the area moved the lowest segregation energy by 0.04 eV on average (8% of the mean size, and at most 0.11 eV), and the change in the work of separation by 0.07 eV on average (8% of the mean size, and at most 0.18 eV). Harder searches on other potentials found a form over 0.05 eV lower, in the bulk or at the interface, in none of 20 random cases, and on the faces in 4 of 20. None of those tests had a compound wire or SiO2. ", "lab_check": "Too few measurements could be compared to pass or fail our segregation energies at interfaces. Against the only one, a loosely measured enthalpy at Al's interface with Al₂O₃, r²SCAN bound the guest too weakly, by 57% of the measured size.", "clean_interface": {"method": "r²SCAN", "surface_cells_of_wire_and_partner": [6, 5], "angle_between_their_shortest_lattice_vectors_deg": 19.5, "wire_strain_percent": 0, "partner_principal_strains_percent": [0.8, -1.3], "wire_thickness_A": 13.4, "partner_thickness_A": 9.3, "wire_atoms_in_a_full_layer": 12, "wire_atoms_added_at_the_interface": 0, "wires_outer_layers": [{"atoms": 12, "spacing_from_the_partners_first_layer_A": 2.3}], "pairs_across_the_interface": {"Ir-Ta": {"shortest_A": 2.51, "within_3.73_A": {"pairs_per_nm2": 52.1, "mean_A": 3.0}}}, "work_of_separation_J_m2": 5.7, "work_of_parting_one_layer_within_the_wire_J_m2": 3.67, "found_by": "learned potentials' searches over translations and the number of the wire's atoms, with the lowest forms relaxed in r²SCAN. The orientation and termination were chosen, and the interface was kept sharp."}, "in_the_perfect_crystal": [{"form": "in place of Ir", "r²SCAN": {"site_without_the_guest": {"neighbours": "12 Ir at a mean 2.72 Å", "Voronoi_volume_A3": 14.2}, "guest_to_neighbours_A": {"Ir": [2.71, 2.71, 2.71, 2.71, 2.71, 2.71, 2.71, 2.71, 2.71, 2.71, 2.71, 2.71]}, "guest_Voronoi_volume_A3": 14.0, "largest_move_of_the_host_A": 0.01, "guest_Bader_charge_e": 0.38}}], "at_the_interface": [{"form": "in place of Ir, 3.4 Å from the plane", "such_places_per_nm2": 2.6, "r²SCAN": {"site_without_the_guest": {"neighbours": "12 Ir at a mean 2.72 Å", "Voronoi_volume_A3": 14.3}, "guest_to_neighbours_A": {"Ir": [2.67, 2.68, 2.68, 2.69, 2.7, 2.71, 2.71, 2.71, 2.71, 2.74, 2.75, 2.79]}, "guest_Voronoi_volume_A3": 14.1, "largest_move_of_the_host_A": 0.03, "guest_Bader_charge_e": 0.37, "segregation_energy_eV": 0.04}}, {"form": "in place of Ir, 3.4 Å from the plane", "such_places_per_nm2": 2.6, "r²SCAN": {"site_without_the_guest": {"neighbours": "12 Ir at a mean 2.72 Å", "Voronoi_volume_A3": 14.2}, "guest_to_neighbours_A": {"Ir": [2.67, 2.67, 2.68, 2.68, 2.71, 2.71, 2.71, 2.72, 2.72, 2.74, 2.75, 2.75]}, "guest_Voronoi_volume_A3": 14.0, "largest_move_of_the_host_A": 0.02, "guest_Bader_charge_e": 0.37, "segregation_energy_eV": 0.05}}, {"form": "in place of Ir, 3.4 Å from the plane (the tightest site)", "such_places_per_nm2": 2.6, "r²SCAN": {"site_without_the_guest": {"neighbours": "12 Ir at a mean 2.72 Å", "Voronoi_volume_A3": 14.2}, "guest_to_neighbours_A": {"Ir": [2.67, 2.67, 2.67, 2.68, 2.69, 2.69, 2.7, 2.71, 2.73, 2.74, 2.78, 2.8]}, "guest_Voronoi_volume_A3": 14.1, "largest_move_of_the_host_A": 0.02, "guest_Bader_charge_e": 0.38, "segregation_energy_eV": 0.05}}, {"form": "in place of Ir, 3.4 Å from the plane", "such_places_per_nm2": 2.6, "r²SCAN": {"site_without_the_guest": {"neighbours": "12 Ir at a mean 2.73 Å", "Voronoi_volume_A3": 14.3}, "guest_to_neighbours_A": {"Ir": [2.68, 2.69, 2.69, 2.69, 2.69, 2.7, 2.71, 2.72, 2.75, 2.75, 2.76, 2.76]}, "guest_Voronoi_volume_A3": 14.2, "largest_move_of_the_host_A": 0.03, "guest_Bader_charge_e": 0.37, "segregation_energy_eV": 0.06}}, {"form": "in place of Ir, 3.4 Å from the plane", "such_places_per_nm2": 2.6, "r²SCAN": {"site_without_the_guest": {"neighbours": "12 Ir at a mean 2.73 Å", "Voronoi_volume_A3": 14.4}, "guest_to_neighbours_A": {"Ir": [2.66, 2.68, 2.69, 2.72, 2.72, 2.72, 2.72, 2.73, 2.73, 2.73, 2.75, 2.79]}, "guest_Voronoi_volume_A3": 14.2, "largest_move_of_the_host_A": 0.03, "guest_Bader_charge_e": 0.37, "segregation_energy_eV": 0.06}}, {"form": "in place of Ir, 3.4 Å from the plane", "such_places_per_nm2": 2.6, "r²SCAN": {"site_without_the_guest": {"neighbours": "12 Ir at a mean 2.73 Å", "Voronoi_volume_A3": 14.4}, "guest_to_neighbours_A": {"Ir": [2.67, 2.68, 2.68, 2.69, 2.7, 2.71, 2.72, 2.72, 2.73, 2.75, 2.78, 2.79]}, "guest_Voronoi_volume_A3": 14.2, "largest_move_of_the_host_A": 0.03, "guest_Bader_charge_e": 0.37, "segregation_energy_eV": 0.07}}, {"form": "in place of Ir, 1.1 Å from the plane (the roomiest site)", "such_places_per_nm2": 2.6, "r²SCAN": {"site_without_the_guest": {"neighbours": "1 Ta at a mean 2.51 Å and 9 Ir at a mean 2.75 Å", "Voronoi_volume_A3": 15.2}, "guest_to_neighbours_A": {"Ta": [2.5], "Ir": [2.66, 2.68, 2.71, 2.73, 2.73, 2.74, 2.76, 2.77, 2.77]}, "guest_Voronoi_volume_A3": 15.0, "largest_move_of_the_host_A": 0.04, "guest_Bader_charge_e": 0.01, "segregation_energy_eV": 0.27}}], "lowest_form": {"segregation_energy_eV": {"r²SCAN": 0.04, "PBEsol": 0.03, "RPBE": 0.03}, "agreement": "In r²SCAN, PBEsol and RPBE the value is within 0.05 eV of zero."}, "cohesion": {"method": "The cell is parted between its two materials by 13 Å of vacuum, with a dipole correction, and relaxed. The change in the work of separation is the guest's energy on the faces less that in its lowest form at the interface (Rice and Wang's measure), so a positive one strengthens it and a negative one embrittles it. This is ideal brittle parting, with no plasticity, and it matters only as far as the guest gathers there. r²SCAN relaxed 3 of the potential's forms on the faces. The two materials stay joined at the cell's second interface.", "lab_check": "This sort missed its lab check, of the sign of a guest's effect on adhesion. With the guest in the lowest form that counted on either face, r²SCAN (in some cases r²SCAN+rVV10) had the right sign in 12 of 13 cases where it lowers a measured adhesion, and in 6 of 11 where it raises one (3 of 11 before we found values on oxides' faces unsound, and stopped counting them). With the guest kept on the wire's face those were 9 of 13 and 9 of 11. Most of the measurements are loose, and a bare face can be far more reactive than a real one.", "doubts": ["Some of these results are doubtful; see the notes after them."], "with_the_guest_on_the_face_of_the_wire": {"form": "in place of Ir, 2.1 Å beneath the outermost plane of the face of Ir", "r²SCAN": {"site_without_the_guest": {"neighbours": "12 Ir at a mean 2.71 Å", "Voronoi_volume_A3": 14.0}, "guest_to_neighbours_A": {"Ir": [2.66, 2.66, 2.66, 2.7, 2.7, 2.71, 2.71, 2.71, 2.71, 2.71, 2.71, 2.71]}, "guest_Voronoi_volume_A3": 13.8, "largest_move_of_the_host_A": 0.02, "guest_Bader_charge_e": 0.44, "change_in_work_function_eV": -0.02, "segregation_energy_eV": -0.11}, "change_in_work_of_separation_eV_per_guest": {"r²SCAN": -0.14, "PBEsol": -0.12, "RPBE": -0.12}}, "with_the_guest_on_the_face_of_the_other_material": {"form": "added, 1.7 Å beyond the outermost plane of the face of Ta", "r²SCAN": {"guest_to_neighbours_A": {"Ta": [2.42, 2.42, 2.79, 2.79]}, "largest_move_of_the_host_A": 0.1, "guest_Bader_charge_e": -1.01, "change_in_work_function_eV": -0.4}}, "notes_on_the_results": {"doubts": ["The clean Ir parts more easily within itself, so this isn't where the joint would break, and its own atoms may also gain by staying on the other face."]}}, "structure": {"about": "The lowest form at the interface, relaxed in r²SCAN, in Å, from the guest outwards. The interface is normal to z.", "cell": [[-4.078, 7.063, 0.0], [-6.797, -7.063, 0.0], [-0.947, -0.616, 22.764]], "atoms": "Ru 0.00 0.00 0.00; Ir -2.67 -0.04 -0.02; Ir 1.35 2.32 0.03; Ir -1.31 -0.87 2.18; Ir -1.34 0.77 -2.20; Ir 1.37 0.77 -2.20; Ir 0.01 -1.57 -2.20; Ir 1.37 -0.72 2.22; Ir 1.37 -2.34 0.00; Ir -1.37 2.34 0.00; Ir -1.32 -2.40 -0.02; Ir 2.75 -0.04 -0.02; Ir -0.08 1.57 2.30; Ir 0.01 3.11 -2.21; Ir 2.68 1.50 2.27; Ir -2.70 -1.59 -2.21; Ir 2.74 -1.59 -2.21; Ir -2.75 1.51 2.27; Ir 0.07 -3.18 2.29; Ir 0.03 4.66 -0.02; Ir -4.06 -0.72 2.23; Ir -1.34 -0.78 -4.42; Ir -4.06 0.77 -2.21; Ir 0.01 1.55 -4.42; Ir -4.06 -2.35 0.00; Ir 4.06 2.36 0.00; Ir 2.72 3.13 -2.21; Ir 1.38 -0.80 -4.42; Ir 4.09 0.78 -2.21; Ir 1.36 -3.94 -2.21; Ir -1.35 -3.95 -2.21; Ir 1.43 3.88 2.29; Ir -2.72 -3.12 2.29; Ir 0.00 -4.73 0.03; Ir 4.12 -0.87 2.19; Ir -1.36 3.95 2.28; Ta 0.92 1.16 4.58; Ta -1.66 -0.11 4.55; Ta 1.37 -1.69 4.56; Ir -2.71 1.56 -4.43; Ir 2.73 1.56 -4.43; Ir 0.00 -3.15 -4.43; Ta -1.13 -2.99 4.55; Ta -2.15 2.64 4.55; Ta 3.78 -0.11 4.55; Ir -1.35 3.91 -4.42; Ir -4.06 -0.80 -4.43; Ir 1.36 3.91 -4.42; Ir 1.37 5.48 -2.21; Ir -2.71 -3.15 -4.42; Ir 4.09 -0.78 -4.42; Ta 0.23 4.08 4.55; Ir -1.44 -5.49 2.31; Ta 3.29 2.64 4.55; Ta -4.07 -1.69 4.56; Ir 0.04 -0.03 -6.64; Ta -0.13 -0.90 6.88; Ir -1.37 -2.33 -6.62; Ir 1.34 2.36 -6.62; Ir -1.34 2.32 -6.64; Ir 1.36 -2.39 -6.63; Ir -2.69 0.00 -6.66; Ir -1.36 -7.06 0.00; Ir -1.35 -5.51 -4.42; Ir 2.74 0.00 -6.66; Ta -0.66 1.92 6.92; Ta 2.33 0.50 6.91; Ta -0.44 -5.90 4.59; Ta -3.11 0.50 6.91; Ta -2.57 -2.32 6.91; Ta 2.86 -2.32 6.91; Ta 0.40 -3.72 6.91; Ta 1.76 3.34 6.91; Ir -0.01 -4.70 -6.62; Ir -0.01 4.73 -6.62; Ir 4.10 2.32 -6.64; Ir 2.72 4.68 -6.63; Ir 5.48 -0.03 -6.64; Ta -2.02 -5.14 6.92; Ir 1.42 0.82 -8.91; Ir 0.03 -1.62 -8.92; Ir -1.25 0.75 -8.96; Ta 1.22 6.16 6.88; Ta 0.81 1.22 9.21; Ta -1.64 -0.20 9.20; Ir -0.03 3.20 -8.82; Ir 2.67 -1.55 -8.91; Ta 1.38 -1.62 9.22; Ir -2.77 -1.55 -8.91; Ir -1.39 -3.86 -8.82; Ta -1.08 -3.02 9.22; Ir 2.72 3.05 -8.87; Ir -4.02 0.82 -8.91; Ir 1.36 -4.01 -8.87; Ta -2.16 2.62 9.24; Ir 4.19 0.75 -8.96; Ta 3.80 -0.20 9.20; Ta 0.28 4.04 9.22; Ta 3.28 2.62 9.24; Ta -4.06 -1.62 9.22; Ir 1.39 5.44 -8.92; Ta -0.54 -5.84 9.21; Ta 0.80 -0.31 -11.19; Ta -1.58 -1.74 -11.18; Ta 0.31 2.45 -11.19; Ta -2.27 1.17 -11.23; Ta 1.37 -3.03 -11.20; Ta 3.17 1.17 -11.23; Ta 3.86 -1.74 -11.18; Ta -1.05 -4.62 -11.19; Ta 2.73 4.03 -11.20; Ta 2.15 6.76 -11.19"}, "run_times": ["relaxations with the learned potential PET-MAD, which propose the guest's sites, 3 runs (108 to 112 atoms): 116 to 254 s each on 16 vCPUs (AMD EPYC).", "r²SCAN relaxation, 13 runs (108 to 112 atoms): 135 to 1,970 s each on 8 vCPUs (AMD EPYC, Intel Xeon).", "r²SCAN single point, with a search for lower electronic states, in the DFT code, 11 runs (108 to 113 atoms): 302 to 3,544 s each on 16 vCPUs (AMD EPYC, Intel Xeon, Intel Xeon 6975P-C).", "r²SCAN single point, with a search for lower electronic states, in the DFT code, 2 runs (108 to 112 atoms): 52 to 77 s each on one H200.", "PBEsol stresses of the perfect crystal, for its lattice, in the DFT code (1 atoms): 5 s on 16 vCPUs (AMD EPYC).", "PBEsol single point, with a search for lower electronic states, in the DFT code, 2 runs (108 atoms): 196 to 259 s each on 8 vCPUs (AMD EPYC).", "RPBE stresses of the perfect crystal, for its lattice, in the DFT code (1 atoms): 5 s on 16 vCPUs (AMD EPYC).", "RPBE single point, with a search for lower electronic states, in the DFT code, 2 runs (108 atoms): 175 to 401 s each on 8 vCPUs (AMD EPYC).", "PBEsol single point, with a search for lower electronic states, in the DFT code, 2 runs (112 atoms): 434 to 1,052 s each on 16 vCPUs (AMD EPYC, Intel Xeon).", "RPBE single point, with a search for lower electronic states, in the DFT code, 2 runs (112 atoms): 601 to 735 s each on 16 vCPUs (AMD EPYC, Intel Xeon).", "r²SCAN relaxation (112 atoms): 18 s on one H200.", "r²SCAN relaxation, 4 runs (112 to 113 atoms): 319 to 923 s each on 16 vCPUs (AMD EPYC, Intel Xeon).", "PBEsol single point, with a search for lower electronic states, in the DFT code, 3 runs (112 to 113 atoms): 28 to 30 s each on one H100.", "RPBE single point, with a search for lower electronic states, in the DFT code, 3 runs (112 to 113 atoms): 29 to 36 s each on one H100."]}